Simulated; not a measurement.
{"formula": "SrCa2P2", "space_group": "P-3m1", "property": "point defect", "of": {"defect": "interstitial P"}, "method": {"name": "HSE06 supercell at one k-point, with the atoms held where r²SCAN+rVV10 left them after a search in PBEsol, and corrected for its size", "program": "VASP 6.6.1, with our DFT code for the band gap and the permittivities, and pydefect 0.10.1 for the correction", "known_error": "This sort of defect wasn't checked systematically, but donors' levels deeper than 0.1 eV were 0.3 eV from measured ones on average, and anion vacancies' 0.5 eV; it binds localised holes less deeply than our study in r²SCAN, by up to 2 eV in the widest gaps."}, "notes": ["Charges from +3 to −3 were calculated, in a supercell of 50 atoms whose images lie 11.0 Å apart. There, at one mean-value k-point, away from Γ, VASP relaxed 25 defect structures with PBEsol, and then, with r²SCAN+rVV10, the best at each charge that the defect held. A relaxation stops, often at its first step in the second functional, once it is predicted to gain under 4 meV more in the first or 8 meV in the second, and that gain is counted. One that runs out of steps may have up to 50 meV left. The size correction (after Kumagai and Oba) uses a static permittivity of 12.0 to 14.9 by axis.", "Each charge's spin was chosen at a k-point that splits degenerate levels, and in PBEsol unless another came close there, so a higher one may be the true one. Only its likeliest places were calculated, so a lower one may have been missed. Only the nearest neighbours are listed, so longer bonds may be left out.", "The remaining notes are on the crystal's structure and ground state.", "The gap in r²SCAN+rVV10 is typically 20 to 30% too narrow, by our tests."], "caution": "Some of these results are doubtful; see the notes after them.", "structure": {"cell": {"a": 4.689, "c": 7.435}, "sites": [["Sr", "1a", 0, 0, 0], ["Ca", "2d", "1/3", "2/3", 0.3532], ["P", "2d", "1/3", "2/3", 0.7555]], "relaxed_in": "r²SCAN+rVV10", "starting_structure": "a calculated one from the Alexandria database"}, "values": {"host_band_gap_eV": 2.32, "stable_charges": [3, 2, 1, -1, -3], "further_charges_may_be_stable": true, "transition_levels": [{"charges": "+3/+2", "above_valence_band_eV": 0.21, "below_conduction_band_eV": 2.11}, {"charges": "+2/+1", "above_valence_band_eV": 0.28, "below_conduction_band_eV": 2.04}, {"charges": "+1/-1", "above_valence_band_eV": 1.22, "below_conduction_band_eV": 1.1}, {"charges": "-1/-3", "above_valence_band_eV": 2.06, "below_conduction_band_eV": 0.26}]}, "ground_state": {"method": "r²SCAN+rVV10", "program": "our DFT code", "energy_above_hull_meV_per_atom": 0, "magnetic_order": "none"}, "notes_on_the_results": {"notes": ["VASP then ran HSE06 on eight of the defect's structures and on the perfect cell, with the atoms held. Those are the states that were stable in r²SCAN or might become so, and the hybrid hasn't tested any other charge. The valence-band top is the perfect cell's highest level, moved by r²SCAN's step from its k-point to the true top, and the gap of 2.3 eV is HSE06's by our DFT code.", "As the Fermi level rises through the gap, the defect's charge goes from +3 to +2, then +1, then −1, then −3. (+3/+2) lies 0.21 eV above the valence-band top and 2.11 eV below the conduction-band bottom. (+2/+1) lies 0.28 eV above the valence-band top and 2.04 eV below the conduction-band bottom. (+1/−1) lies 1.22 eV above the valence-band top and 1.10 eV below the conduction-band bottom. It takes more than one electron at once (negative U), and there the charge 0 lies 0.11 eV higher. (−1/−3) lies 2.06 eV above the valence-band top and 0.26 eV below the conduction-band bottom. It takes more than one electron at once, but there the charge −2 lies 0.09 eV higher, so near that a negative U isn't shown.", "Counting from the valence-band top, the study from r²SCAN+rVV10's energies, in the same gap, has (+3/+2) at 0.04 eV; (+2/+1) at 0.33 eV; (+1/−1) at 1.15 eV; (−1/−2) at 1.90 eV; (−2/−3) at 2.01 eV. That study's energy at a charge of −2 isn't plain r²SCAN's, whose self-interaction tends to spread a carrier. The trapped hole's energy is taken from its orbital, as calculated in the same structure without that carrier.", "At a charge of −3, it has 6 Ca at 2.76 Å. At a charge of −1, it has 1 P at 2.28 Å and 3 Ca at 2.71 to 2.76 Å. At a charge of +1, it has 2 P at 2.29 Å and 1 Ca at 2.70 Å. At a charge of +2, with one unpaired electron and 62% of the atoms' spin on two P, it has 2 P at 2.26 Å. At a charge of +3, it has 3 P at 2.33 to 2.36 Å.", "With self-interaction taken out, the study in r²SCAN traps a hole 2.01 eV from the valence-band top, at a charge of −2. Methods can differ by half an eV or more on such a carrier, even on one structure.", "That near the valence-band top, and at so high a charge, (+3/+2) and (+2/+1) may not lie in the gap at all, given the error of the correction for the cell's size. That near the conduction-band bottom, and at so high a charge, (−1/−3) may not lie in the gap at all, given the error of the correction for the cell's size. The search stops at a charge of +3, though the defect has more electrons to lose. So a level may be missing where the Fermi level is low.", "The charge +2 is stable by only 0.04 eV, which is within this method's error, so it may not be stable at all."]}, "run_times": {"this_property": ["Our DFT code, r²SCAN single point, 2 runs (5 atoms): 5 s (75 k-points) and 7 s (320 k-points) on 4 vCPUs (AMD EPYC).", "Our DFT code, r²SCAN single point with band energies, 2 runs (5 atoms, 75 k-points): 5 s (bands at 21 k-points) and 9 s (bands at 68 k-points) on 4 vCPUs (AMD EPYC).", "Our DFT code, HSE06 single point with band energies (5 atoms, 75 k-points, bands at 4 k-points): 29 s on 16 vCPUs (AMD EPYC).", "Our DFT code, r²SCAN single point with band energies (5 atoms, 144 k-points, bands at 4 k-points): 7 s on 4 vCPUs (AMD EPYC).", "Our DFT code, r²SCAN DFPT Γ-point phonons, permittivity and Born charges with their ground state (5 atoms, 144 k-points, further k-points of its own for the field's response): 12 s on 16 vCPUs (AMD EPYC).", "pydefect, finite-size charge corrections, 43 runs: 2 to 5 s each on 4 vCPUs (AMD EPYC), summing to 1.7 min.", "Its runs, timed or not, include those on the perfect crystal, and the semilocal search for the defect's structures."]}}